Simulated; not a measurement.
{"formula": "CsNpO2(CO3)", "space_group": "P6_3/mmc", "property": "relaxed structure and formation energy", "method": {"name": "r²SCAN", "program": "dft", "known_error": "On compounds of Pa to Cm in our tests, with or without rVV10, it missed over 50 measured formation enthalpies by 0.07 to 0.08 eV per atom and 147 volumes by 2.2% on average."}, "notes": ["A learned potential took the relaxation's first steps, and DFT finished it. No distortion of lower symmetry was looked for, except any that an order of spins or orbitals brings, so the crystal may be unstable against one.", "The values with spin–orbit coupling rest on a further run, with no atom moved and the spins started along c. All the others leave it out. With Pa to Cm we haven't tested the coupling's effect on the formation energy against measurement, and it can differ much between functionals and between programs.", "The hull is built from a list of measured and predicted phases of these elements, in the same method. Most of those were relaxed by a learned potential and then loosely by DFT, which in a few left the potential's cell as it was.", "In our tests the cohesive energies of Th to Cm missed by up to 1 eV per atom.", "A label such as O1 counts that element's sites, in the structure's order.", "The formation energy is relative to bcc Cs, α-Np, graphite and O₂ molecules.", "Our list of phases has no other structure of this formula, so none was compared.", "A partly filled 5f shell has several states in r²SCAN, and a calculation can end in one that is up to 0.1 eV per atom above the lowest, with another gap and another ranking of the magnetic orders.", "The moments on neptunium are the spins alone, without the orbital moment, which opposes the spin and is usually as large or larger. The real moments on neptunium, and their order, may be quite different, or they may vanish.", "Neptunium has no stable isotope, so this crystal is radioactive.", "Its gap is called direct or indirect in the zone of the magnetic cell, which is twice as large as the crystal's primitive cell and folds its bands. r²SCAN puts the filled 5f levels of neptunium too high and the empty ones too low, so the real gap may be much wider than r²SCAN's, as it was by 1.5 to 2 eV in our tests of three dioxides.", "r²SCAN can choose the wrong magnetic order, or give one to a crystal that really has none."], "caution": "Some of these results are doubtful; see the notes after them.", "values": {"formation_energy_eV_per_atom": -2.547, "energy_above_hull_meV_per_atom": 0, "cohesive_energy_eV_per_atom": 5.9, "band_gap_eV": 1.74, "gap_is_direct": false, "least_direct_gap_eV": 1.8, "density_g_per_cm3": 5.54, "volume_Å3_per_atom": 17.3, "magnetic_order": "antiferromagnetic", "kind_of_order_is_decided_in_this_method": false, "net_moment_μB_per_formula_unit": 0.0, "formation_energy_with_spin_orbit_eV_per_atom": -2.547, "band_gap_with_spin_orbit_eV": 1.64, "dimensions_of_bonding": 3, "is_polar": false, "nearest_neighbours_Å": {"C–O": 1.28, "Np–O": 1.82, "Cs–O": 3.2}, "neighbours": {"Cs": "12 O (6 at 3.20 and 6 at 3.47 Å)", "Np": "8 O (2 at 1.82 and 6 at 2.57 Å, the nearest two 180° apart) [distorted NpO₈ hexagonal bipyramid]", "C": "3 O at 1.28 Å", "O1": "1 Np at 1.82 Å and 3 Cs at 3.20 Å", "O2": "1 C at 1.28 Å, 2 Np at 2.57 Å and 2 Cs at 3.47 Å"}, "lowest_mixture_of_other_formulas": [{"formula": "Cs4NpO2(CO3)3", "space_group": "C2/c", "share_of_atoms": 0.594, "formation_energy_eV_per_atom": -2.15, "structure_is_by_analogy": true}, {"formula": "NpO2(CO3)", "space_group": "Imm2", "share_of_atoms": 0.219, "formation_energy_eV_per_atom": -2.336, "structure_is_by_analogy": true}, {"formula": "NpO2", "space_group": "Fm-3m", "share_of_atoms": 0.188, "formation_energy_eV_per_atom": -3.689, "structure_is_from": "the Materials Project"}], "energy_above_that_mixture_meV_per_atom": -68}, "structure": {"cell": {"a": 5.132, "c": 12.137}, "sites": [["Cs", "2a", 0, 0, 0], ["Np", "2c", "1/3", "2/3", 0.25], ["C", "2d", "1/3", "2/3", 0.75], ["O", "4f", "1/3", "2/3", 0.1], ["O", "6h", 0.8111, 0.6222, 0.25]], "relaxed_in": "r²SCAN", "before_relaxation": {"source": "a guess, made by putting other elements into another crystal's structure, and relaxing or resizing it with learned potentials", "space_group": "P6_3/mmc", "cell": {"a": 5.094, "c": 12.401}, "sites": [["Cs", "2a", 0, 0, 0], ["Np", "2c", "1/3", "2/3", 0.25], ["C", "2d", "1/3", "2/3", 0.75], ["O", "4f", "1/3", "2/3", 0.1019], ["O", "6h", 0.8126, 0.6252, 0.25]]}}, "notes_on_the_results": {"notes": ["Through its 8 O, Np shares edges with 3 C, and corners with 6 Np. Through its 3 O, C shares edges with 3 Np. That count leaves out Cs.", "The relaxed crystal is itself among the listed phases, one built by analogy with a form of KPuCO₅.", "The magnetic order is undecided, since the lowest states are too close to rank with confidence.", "The gap depends on the order: in r²SCAN and on the same k-points, another state, with a net moment of 2.0 μB per formula unit, has a gap that is 0.12 eV narrower.", "In its magnetic order, a distortion strains the crystal by up to 0.4% and shifts atoms by up to 0.03 Å, which is averaged out in the structure that is given."]}, "run_times": {"relaxation_and_ground_state": ["The learned potential PET-OMat, first guess at the structure, which DFT may not use (16 atoms): 8 s on 4 vCPUs (Intel Xeon).", "r²SCAN single point, 8 runs (16 atoms): from 18 s (108 k-points, light settings) to 68 s (108 k-points, spin-polarised, light settings) on 4 vCPUs (Intel Xeon), summing to 4.9 min.", "r²SCAN single point, 16 runs (spin-polarised): from 12 s (16 atoms, 144 k-points) to 2.3 min (32 atoms, 72 k-points, light settings) on 16 vCPUs, summing to 11 min.", "r²SCAN relaxation, 6 runs (spin-polarised): from 29 s (16 atoms, 192 k-points, 2 steps) to 6.0 min (32 atoms, 80 k-points, 2 steps) on 16 vCPUs, summing to 15 min.", "r²SCAN single point with band energies, 3 runs (32 atoms, spin-polarised): from 26 s (15 k-points, bands at 11 k-points) to 2.6 min (80 k-points, bands at 75 k-points) on 16 vCPUs, summing to 5.3 min.", "r²SCAN+SOC single point with band energies (32 atoms, 15 k-points, bands at 11 k-points): 6.0 min on 16 vCPUs (AMD EPYC).", "Together these used 10 vCPU-hours."]}}